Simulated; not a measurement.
{"formula": "Ta5VSn2", "space_group": "P-4m2", "property": "magnetic moments under pressure", "method": {"name": "r²SCAN, from cells of slightly less and more volume with the shape and atoms relaxed, at 0 K", "program": "dft", "known_error": "In our tests of r²SCAN on three strongly magnetic metals, the net moment's fall with pressure was within 12% of the measured one in two of them, but three times too small in YFe₂, and in 29 crystals whose d ln m/d ln V was 1 or more, another meta-GGA found no magnetic order in half, and typically differed by a factor of two in the rest."}, "notes": ["The values leave out spin–orbit coupling.", "The remaining notes are on the crystal's structure and ground state.", "r²SCAN puts grey tin, the reference for Sn, about 0.1 eV per atom too far below white tin, the metal (against the real difference in Mehl et al., arXiv:2010.07168). So a metal's formation energy can be about 0.1 eV too high for each Sn atom, as our fit to measured intermetallics also finds, with a wide scatter. That changes its energy above the hull only where elemental Sn is a competing phase.", "r²SCAN can give a metal moments that are too large, or that the real one lacks, and can choose the wrong order."], "caution": "Some of these results are doubtful; see the notes after them.", "structure": {"cell": {"a": 5.26, "c": 5.24}, "sites": [["Ta", "1a", 0, 0, 0], ["Ta", "4k", 0.2501, 0.5, 0.2414], ["V", "1d", 0, 0, 0.5], ["Sn", "2g", 0, 0.5, 0.7409]], "relaxed_in": "r²SCAN", "starting_structure": "a calculated one from the Open Quantum Materials Database"}, "values": {"log_moment_slope_with_log_volume": 3.63, "hydrostatic_bulk_modulus_GPa": 177}, "ground_state": {"method": "r²SCAN", "program": "dft", "energy_above_hull_meV_per_atom": 28, "magnetic_order": "antiferromagnetic"}, "notes_on_the_results": {"notes": ["With 2% less and more volume (steps of 0.02 in ln V), and the shape and atoms relaxed, in the same magnetic order, the pressure changes by +3.69 and −3.39 GPa, which is a bulk modulus of 177 GPa. Each 1% of volume changes a by 0.32% and c by 0.35%.", "The integral of the spin density's size, which is 0.25 μB per atom, changes by −7.44% when squeezed and by +7.08% when stretched, so d ln m/d ln V is 3.63.", "Its elastic constants didn't settle whether the structure is mechanically stable, and these results are for it with its symmetry kept."]}, "run_times": {"this_property": ["r²SCAN relaxation in a fixed cell, 5 runs (16 atoms, 300 k-points, spin-polarised): from 40 s (2 steps) to 1.7 min (4 steps) on 16 vCPUs, summing to 5.6 min."]}}